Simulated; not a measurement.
{"formula": "Ag2SbO4", "space_group": "P4_122", "property": "effective masses", "method": {"name": "r²SCAN without spin–orbit coupling or phonons, as the bare bands' conductivity masses, averaged over each edge's carriers at 300 K", "program": "The DFT code and BoltzTraP2 26.3.1"}, "notes": ["A carrier's mass is the harmonic mean over directions.", "The distance to the next band is the least at one k-point, among the states within 0.1 eV of the edge.", "The moments are held in their order, which a real crystal may have lost at 300 K. Another order, even of nearly the same energy, can halve or double a heavy mass.", "The remaining notes are on the crystal's structure and ground state.", "r²SCAN can choose the wrong magnetic order, or give one to a crystal that really has none."], "caution": "Some of these results are doubtful; see the notes after them.", "structure": {"cell": {"a": 6.739, "c": 8.661}, "sites": [["Ag", "4a", 0, 0.2683, 0], ["Ag", "4c", 0.2158, 0.2158, 0.375], ["Sb", "4b", 0.5, 0.2676, 0], ["O", "8d", 0.066, 0.2869, 0.7539], ["O", "8d", 0.2907, 0.487, 0.9798]], "relaxed_in": "r²SCAN", "starting_structure": "a calculated one from the Alexandria database"}, "values": {"electron_mass_mₑ": 10, "electron_masses_by_direction_mₑ": {"in the ab plane": 25, "along c": 4.7}, "electron_density_of_states_mass_mₑ": 7.8, "effective_density_of_conduction_states_at_300_K_per_cm3": 5.5e+20, "distance_to_the_next_conduction_band_of_its_spin_eV": 0.0, "hole_mass_mₑ": 2.7, "hole_masses_by_direction_mₑ": {"in the ab plane": 1.9, "along c": 18}, "hole_density_of_states_mass_mₑ": 3.5, "effective_density_of_valence_states_at_300_K_per_cm3": 1.7e+20, "distance_to_the_next_valence_band_of_its_spin_eV": 0.0}, "ground_state": {"method": "r²SCAN", "program": "dft", "energy_above_hull_meV_per_atom": 78, "magnetic_order": "antiferromagnetic"}, "notes_on_the_results": {"notes": ["The gap of these bands, 0.22 eV, is well under HSE06's, 1.33, so their edges may be other states than the real ones, or have other shapes.", "The magnetic cell is twice as large as the crystal's primitive cell. That folds the bands, so the next band can be the same one, brought from another wavevector.", "The remaining notes are on the crystal's structure and ground state.", "The ground state's band edges weren't searched for again with spin–orbit coupling, so its gap with that may be too wide.", "Without a U, the gap in r²SCAN of a compound with moments on an open d shell can be several times too narrow."], "on_the_method": {"known_error": "We have no test on magnets or on bands as narrow as its electrons', whose masses depend strongly on the functional, and whose real carriers often hop as small polarons."}}, "run_times": {"this_property": ["r²SCAN single point with band energies, 8 runs (56 atoms, 108 k-points, spin-polarised): from 76 s (bands at 15 k-points) to 6.0 min (bands at 160 k-points) on 16 vCPUs, summing to 35 min.", "BoltzTraP2, band interpolation and Boltzmann transport (56 atoms, 24 bands, 193 irreducible k-points): 7 s on 4 vCPUs (AMD EPYC).", "Together these used 9.3 vCPU-hours."]}}